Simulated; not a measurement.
{"formula": "Cs2AgAuCl6", "space_group": "Fm-3m", "property": "plasma frequency and Fermi velocity", "method": {"name": "r²SCAN+rVV10", "program": "The DFT code and BoltzTraP2 26.3.1", "known_error": "In our tests on 28 metals, its plasma frequencies missed the measured ones by 13% in the median and were mostly too high, most of all in the magnets Fe and FeSn, at 1.7 and 2.6 times the measured."}, "notes": ["BoltzTraP2 interpolated the bands from 195 irreducible k-points. The sums over the Fermi surface are at 300 K, without spin–orbit coupling. The plasma frequency is Drude's, unscreened. All electrons are taken to have one mean free path λ, which isn't calculated. Correlations that make electrons heavier are left out.", "The remaining notes are on the crystal's structure and ground state.", "A real form can lie above another if it is made at high pressure or temperature. DFT can also misrank two forms, as r²SCAN puts rutile above anatase, and hcp Co above bcc."], "caution": "The crystal's structure or ground state is in some doubt; see the notes after the results.", "structure": {"cell": {"a": 10.216}, "sites": [["Cs", "8c", 0.25, 0.25, 0.25], ["Ag", "4a", 0, 0, 0], ["Au", "4b", 0.5, 0.5, 0.5], ["Cl", "24e", 0.2526, 0, 0]], "relaxed_in": "r²SCAN+rVV10", "starting_structure": "a calculated one from the Materials Project"}, "values": {"plasma_frequency_eV": 2.88, "rms_fermi_velocity_1e5_m_per_s": 6.02, "resistivity_times_mean_free_path_1e-16_ohm_m2": 37.7}, "ground_state": {"method": "r²SCAN+rVV10", "program": "dft", "energy_above_hull_meV_per_atom": 32, "magnetic_order": "none"}, "notes_on_the_results": {"notes": ["On their own k-mesh, these sums have 0.23 states per eV and atom at the Fermi level.", "The remaining notes are on the crystal's structure and ground state.", "The crystal lies 32 meV per atom above another structure of this formula, a measured one (COD 1010202) in space group I4/mmm.", "In our runs, under 1% of the halogen-rich crystals that began from a measured structure were metals without moments. So the real crystal may distort, split its valences or take moments, and have a gap, though HSE06 seldom opened one in such a metal's own structure."]}, "run_times": {"this_property": ["r²SCAN+rVV10 single point with band energies, 2 runs (10 atoms, 6×6×6 k-mesh): 14 s (bands at 35 k-points) and 15 s (bands at 20 k-points) on 4 vCPUs (AMD EPYC).", "r²SCAN+rVV10 single point with band energies, 5 runs (10 atoms, 6×6×6 k-mesh): from 8 s (bands at 84 k-points) to 17 s (bands at 320 k-points) on 16 vCPUs (AMD EPYC), summing to 67 s.", "BoltzTraP2, band interpolation and Boltzmann transport, 4 runs (10 atoms, 2 bands): from 4 s (20 irreducible k-points) to 4 s (195 irreducible k-points) on 4 vCPUs (AMD EPYC), summing to 16 s.", "Together these used 21 vCPU-minutes."]}}